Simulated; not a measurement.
{"formula": "AgSnNb2S4", "space_group": "P-3m1", "property": "optical response and colour of a metal", "method": {"name": "r²SCAN", "program": "dft", "known_error": "In our tests on 21 metals, its reflectance near 633 nm missed the measured one by 4 percentage points in the median, but by 19 to 28 in copper, TiN and AuAl₂, and in an earlier test by 38 in VN."}, "notes": ["The spectrum is that of independent particles, without local fields or spin–orbit coupling. The free electrons' damping isn't calculated, but taken as 0.1 eV. The transitions between bands are smeared by 0.1 eV, and their lifetimes, which would smooth peaks and dips, are left out.", "A reflectance is a flat surface's at normal incidence, and the colour is that of its mirror reflection in daylight. They and ε are means over polarisations. The film is free-standing and has that mean ε, and the sunlight is AM1.5G. The sphere is far smaller than the wavelength, and a value for a range is a mean over photon energy. The dip is the lowest clear local minimum from 390 to 750 nm, and its place is only rough.", "The lowest plasmon is taken as the first energy at which ε₁ rises through zero with an ε₂ under 2, or under 5 if that zero is sharp. The strongest peak of energy loss can lie far higher. Over 8 eV ε₁ often grazes zero, so the plasmon can be many eV wide, and another zero could have counted. Its energy hasn't been tested against measurement."], "values": {"unscreened_plasma_energy_of_free_electrons_eV": 3.46, "least_unscreened_plasma_energy_over_polarisations_eV": 1.66, "polarisation_of_plasmon_and_onset": "across c", "lowest_plasmon_eV": 19.8, "interband_onset_eV": null, "reflectance_percent": {"450 nm": 37, "550 nm": 32, "633 nm": 40, "650 nm": 41}, "permittivity_at_633_nm": {"ε1": 4.0, "ε2": 11}, "dip_in_reflectance": {"wavelength_nm": 550, "reflectance_percent": 32}, "interband_ε2": {"0.5 eV": 5.5, "0.75 eV": 3.9, "1 eV": 8.2, "1.25 eV": 13, "1.5 eV": 12, "2 eV": 10, "3 eV": 10, "5 eV": 14}, "colour_CIELAB": {"L*": 65, "a*": 6, "b*": -3, "C*": 7}, "sunlight_absorbed_by_an_opaque_piece_percent": 58, "daylight_through_a_10_nm_film_percent": 45, "width_of_hyperbolic_range_eV": 0.33, "absorption_of_a_small_sphere_in_water_um2_per_um3": {"400 to 700 nm": 13, "700 to 1350 nm": 6.8}, "mean_interband_ε2_from_800_to_2500_nm": 8.4}, "structure": {"cell": {"a": 3.349, "c": 16.588}, "sites": [["Ag", "1a", 0, 0, 0], ["Sn", "1b", 0, 0, 0.5], ["Nb", "2d", "1/3", "2/3", 0.2371], ["S", "2c", 0, 0, 0.144], ["S", "2c", 0, 0, 0.3304]], "relaxed_in": "r²SCAN", "starting_structure": "a calculated one from the Open Quantum Materials Database"}, "ground_state": {"method": "r²SCAN", "program": "dft", "energy_above_hull_meV_per_atom": 21, "magnetic_order": "none"}, "notes_on_the_results": {"notes": ["The free electrons' plasma energy is 3.46 eV (4.1 across c and 1.7 along c). The plasmon is given for light polarised across c, where the crystal conducts best. That polarisation's ε₁ first rises through zero at 0.92 eV, but with an ε₂ of 9.4 that is too damped to count as a plasmon. The lowest zero that is sharp, or has little loss, is the plasmon at 19.80 eV.", "Up to 8 eV, the mean ε₂ of the transitions between bands has local peaks of 12 at 1.3 eV, 12 at 3.2 eV and 14 at 5.0 eV. For light polarised across c, the ε₂ of the transitions between bands is already over 1 at 0.3 eV, the lowest energy that is looked at, so no onset is given. A clear window, in which it stays under 1 just above the plasmon, is looked for only where the plasmon lies under 5 eV.", "At 633 nm, depending on the polarisation, it reflects 39% across c and 41% along c, a contrast of 2 points.", "Between 0.5 and 5 eV, a small sphere of it in water absorbs with its most prominent peak at 3.92 eV, where its cross-section for each volume is 42 μm² per μm³ and ε is −0.50 + 5.7i for the polarisation that absorbs most. The sphere's plasmon needs ε₁ near −3.5 and a small ε₂.", "From 0.47 eV to 0.80 eV the crystal is hyperbolic: ε₁ is negative for one polarisation and positive for another, and in both larger in size than ε₂. The loss matters least at 0.56 eV, where ε is −45 + 15i across c and 7.7 + 2.3i along c. Its lower end is set by the positive ε₁, and just beyond it ε is 3.0 + 3.2i along c. Its upper end is set by the negative ε₁, and just beyond it ε is −8.1 + 8.4i across c."]}, "run_times": {"this_property": ["r²SCAN single point with independent-particle optics (8 atoms, 441 k-points, 100 bands, k·p interpolation between the k-points): 59 s on 4 vCPUs (AMD EPYC)."]}}